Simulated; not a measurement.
{"formula": "ZrOsGe", "space_group": "P-62m", "property": "phonon-limited electrical resistivity", "method": {"name": "An attempt at harmonic phonons and their coupling to the electrons by linear response in PBEsol, with spin–orbit coupling", "program": "dft", "known_error": "In our tests on 16 heavy metals it gave 0.6 to 1.3 times the measured resistivities, and typically 0.85 times."}, "notes": ["The second relaxation has no spin–orbit coupling.", "It's in PBEsol since we don't run r²SCAN's linear response with spin–orbit coupling.", "The remaining notes are on the crystal's structure and ground state.", "A real form can lie above another if it is made at high pressure or temperature. DFT can also misrank two forms, as r²SCAN puts rutile above anatase, and hcp Co above bcc."], "structure": {"cell": {"a": 6.729, "c": 3.814}, "sites": [["Zr", "3f", 0.4162, 0, 0], ["Os", "3g", 0.7553, 0, 0.5], ["Ge", "1a", 0, 0, 0], ["Ge", "2d", "1/3", "2/3", 0.5]], "relaxed_in": "r²SCAN", "starting_structure": "a calculated one from the Materials Project"}, "values": {"resistivity_300K_microohm_cm": null}, "ground_state": {"method": "r²SCAN", "program": "dft", "energy_above_hull_meV_per_atom": 21, "magnetic_order": "none"}, "notes_on_the_results": {"notes": ["No value is given. In PBEsol it has an imaginary harmonic phonon, of 6.2i meV at q = (0.5, 0, 0.33) in the reciprocal axes of the cell that is given. The crystal may distort, or be held by its atoms' own motion, or the functional may be wrong. In that phonon, Ge has 42% of the atoms' mean square displacement, Os 38% and Zr 20%. That displacement is 60% in the plane of a and b and 40% along c. Of the mean square motion between Ge and its nearest neighbours (Os and Zr), 2% is along the bonds and the rest across them. For the linear response, the crystal was first relaxed again in PBEsol, where its volume is 1.7% smaller.", "The remaining notes are on the crystal's structure and ground state.", "The crystal lies 21 meV per atom above another structure of this formula, one built by analogy with a form of ZrRuGe, in space group Ima2."]}, "run_times": {"this_property": ["PBEsol single point, 2 runs (9 atoms): 6 s (96 k-points) and 22 s (832 k-points) on 4 vCPUs (Intel Xeon).", "PBEsol relaxation (9 atoms, 360 k-points, 6 steps): 28 s on 4 vCPUs (Intel Xeon).", "PBEsol+SOC DFPT electron–phonon coupling with its ground state, Boltzmann resistivity and Eliashberg equations, stopped early after an imaginary phonon (9 atoms, 324 k-points, 12-point q-mesh): 15 min on 60 vCPUs (Intel Xeon).", "Together these used 15 vCPU-hours."]}}